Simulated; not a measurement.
{"formula": "Mo4Al3", "space_group": "I4/mmm", "property": "magnetic ground state among collinear orders", "method": {"name": "r²SCAN", "program": "dft", "known_error": "On metals with no moment on V to Ni or in an f shell in our tests, it told rightly whether a magnet has a net moment or is an antiferromagnet in 4 of 7, gave moments to 7 of 18 that have no magnetic order, and made weak magnets' moments several times too large. Its competing phases and elements may have used any of our builds. Put on one zero, their energies agreed within 0.13 meV per atom in nine of ten, but about one magnetic run in fifty ended in another state."}, "notes": ["The moments are spins alone, and a site's is that within a sphere whose radius is about 0.4 of its atom's shortest bond.", "A label such as Mo1 counts that element's sites, in the structure's order.", "The polarisation is averaged over about 0.1 eV."], "caution": "Some of these results are doubtful; see the notes after them.", "values": {"magnetic_order": "ferromagnetic", "kind_of_order_is_decided_in_this_method": false, "net_moment_μB_per_formula_unit": 0.35, "magnetisation_T": 0.038, "site_moments_μB": {"Mo1": -0.05, "Mo2": 0.19}, "spin_polarisation_at_fermi_level_percent": 3, "list_of_orders": [{"order": "spins opposed in all of the Mo2–Mo2 pairs at 7.59 Å", "energy_meV_per_magnetic_atom": -0.1}, {"order": "parallel spins", "energy_meV_per_magnetic_atom": 0}, {"order": "no moments", "energy_meV_per_magnetic_atom": 2.4}]}, "structure": {"cell": {"a": 3.234, "c": 20.483}, "sites": [["Mo", "4e", 0, 0, 0.1397], ["Mo", "4e", 0, 0, 0.4267], ["Al", "2a", 0, 0, 0], ["Al", "4e", 0, 0, 0.2864]], "relaxed_in": "r²SCAN", "starting_structure": "a calculated one from the Alexandria database"}, "ground_state": {"method": "r²SCAN", "program": "dft", "energy_above_hull_meV_per_atom": 75}, "notes_on_the_results": {"notes": ["By their coarse meshes of k-points, the list's energies can be several meV off.", "The magnetic order is undecided, since the lowest states are too close to rank with confidence. One of them has opposed spins and no net moment, and the values are for another. DFT often gives a metal weak moments that the real one lacks, so this one's may not be real.", "No state is clearly lower than this one, of those found from nine collinear starts. The list's distances and energies, per magnetic atom, are from rougher runs with fewer k-points, on the structure relaxed from parallel spins. With the full k-points, and relaxed only where that promised a gain, the best other state lies 0.1 meV per magnetic atom lower. That is so slight that parallel spins are shown by convention. The atoms that count as magnetic here are half of the Mo."]}}